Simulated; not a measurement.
{"formula": "Fe7Ir", "space_group": "I4/mmm", "property": "plasma frequency and Fermi velocity", "method": {"name": "r²SCAN", "program": "The DFT code and BoltzTraP2 26.3.1", "known_error": "In our tests on 28 metals, its plasma frequencies missed the measured ones by 13% in the median and were mostly too high, most of all in the magnets Fe and FeSn, at 1.7 and 2.6 times the measured."}, "notes": ["BoltzTraP2 interpolated the bands from 187 irreducible k-points. The sums over the Fermi surface are at 300 K, without spin–orbit coupling. The plasma frequency is Drude's, unscreened. All electrons are taken to have one mean free path λ, which isn't calculated. Correlations that make electrons heavier are left out.", "These are the figures of the magnetic order that is given, and can change much with that order.", "The remaining notes are on the crystal's structure and ground state.", "The magnetic orders were compared without spin–orbit coupling, which is strong on Ir, and can change which is lowest.", "r²SCAN can give a metal moments that are too large, or that the real one lacks, and can choose the wrong order."], "structure": {"cell": {"a": 4.115, "c": 11.546}, "sites": [["Fe", "2a", 0, 0, 0], ["Fe", "4e", 0, 0, 0.2481], ["Fe", "8g", 0, 0.5, 0.1281], ["Ir", "2b", 0, 0, 0.5]], "relaxed_in": "r²SCAN", "starting_structure": "a calculated one from the Alexandria database"}, "values": {"plasma_frequency_eV": 4.35, "rms_fermi_velocity_1e5_m_per_s": 3.85, "resistivity_times_mean_free_path_1e-16_ohm_m2": 12.4, "lowest_plasma_frequency_eV": 4.24, "highest_plasma_frequency_eV": 4.57, "resistivity_times_mean_free_path_along_best_axis_1e-16_ohm_m2": 12.3, "resistivity_times_mean_free_path_along_worst_axis_1e-16_ohm_m2": 12.6, "spin_polarisation_of_current_percent": 26}, "ground_state": {"method": "r²SCAN", "program": "dft", "energy_above_hull_meV_per_atom": 0, "magnetic_order": "ferromagnetic"}, "notes_on_the_results": {"notes": ["The plasma frequency is 4.24 eV in the ab plane and 4.57 along c, with a root mean square of 4.35.", "The resistivity times λ is 12.3 × 10⁻¹⁶ Ω m² in the ab plane and 12.6 along c, with a harmonic mean of 12.4.", "The mean plasma frequency is 3.46 eV for the majority spin and 2.64 eV for the minority spin, which add in squares. In these sums the two spins have 0.13 and 0.47 states per eV and atom, with root-mean-square velocities of 6.68 and 2.63 × 10⁵ m/s. With one relaxation time, the current's spin polarisation is 26%, in favour of the majority spin."]}, "run_times": {"this_property": ["r²SCAN single point with band energies, 3 runs (8 atoms, 864 k-points, spin-polarised): from 11 s (bands at 87 k-points) to 19 s (bands at 320 k-points) on 16 vCPUs (AMD EPYC), summing to 46 s.", "BoltzTraP2, band interpolation and Boltzmann transport, 2 runs (8 atoms, 18 bands): 22 s (87 irreducible k-points) and 26 s (187 irreducible k-points) on 4 vCPUs (Intel Xeon).", "Together these used 15 vCPU-minutes."]}}